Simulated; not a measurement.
{"property": "hyperfine couplings of a paramagnetic defect, as ESR and ENDOR would see them", "host": "wurtzite GaN", "formula": "GaN", "defect": "Al on a site of Ga next to Mn on a site of Ga", "symbol": "Al_Ga–Mn_Ga", "charge": 1, "spin_S": "3/2", "method": "Every coupling is calculated by DFT, and not measured, in the plane-wave PAW program VASP 6.6.1 (a patched build), with the tensors as in Szász, Hornos, Marsman and Gali (Phys. Rev. B 88, 075202). Each is under its method's name: the screened hybrid HSE06; DD-PBE0, an unscreened hybrid with a share of 1/ε∞ = 0.184 of exact exchange (with ε∞ from r²SCAN in our DFT code); the meta-GGA r²SCAN; or the GGA PBEsol. With less exact exchange a trapped carrier tends to spread further. The cell has 156 sites, on r²SCAN's lattice from our DFT code, with the Γ point alone, a cutoff of 405 eV and the PAW files Al_GW, Ga_d_GW, Mn_pv and N. The starting structure and the spin came from an earlier search over sites, shapes and spins, in r²SCAN and HSE06 in our DFT code. HSE06 relaxed it at that spin, aiming at forces under 0.05 eV/Å. Each method was then made self-consistent at that one structure and spin, from HSE06's orbitals. To show the one k-point's error, which is probably smaller in the hybrids, PBEsol was also run on a 2×2×2 Monkhorst–Pack mesh. The contact term includes VASP's perturbative term for the core's polarisation at Mn and N, which VASP finds with a GGA's potential in every method. It leaves out the frozen core's polarisation at Al and Ga. No zero-field splitting is given, since this method can't give one for spins on heavier atoms or on separate anions. The calculation is scalar-relativistic, with no spin–orbit coupling, and so has no g shift and no orbital term. It has no vibrations either. Nuclear spins, moments and abundances are from EasySpin's table, after Stone (IAEA INDC(NDS)-0658 and 0650).", "lab_check": "For transition-metal guests' own nuclei, the method missed its check against 28 measured couplings: HSE06's median error in a coupling's size was 39%, with 8 within 30%. DD-PBE0's was 39%, r²SCAN's 51% and PBEsol's 48%. Even the 16 d³ and d⁵ ions of V to Fe, which have little orbital moment, were all too small in size in HSE06, by 30 to 57%. The 5 d⁷ and d⁸ ions of Co, Ni and Cu, whose orbital term is left out, were all too large, by 15 to 216%. For nuclei other than transition-metal guests' own, the method passed its check against 73 measured couplings of 45 centres: HSE06's median error in a coupling's size was 7%, with 65 within 30%. DD-PBE0's was 7%, r²SCAN's 10% and PBEsol's 19%. HSE06's median error in 16 measured quadrupole couplings' sizes was 8%, and 58 of 71 centres had the point group of their source's model. Signs weren't checked, and many of the measured values were read from abstracts or from others' tables. Another 8 measured centres have no finished calculation.", "known_error": "In tests in HSE06 on a few centres, the largest coupling of the atom with the most spin changed by up to 7% in a cell twice as large (5 centres, in SiC, AlN, Si₃N₄ and HfO₂), by up to 3% with a higher cutoff and finer grids (9 centres), and by under 1% when relaxed further (10). In the first two of those tests, weaker couplings changed by up to 11% and 6%. All of those were at the Γ point. For five more centres in smaller cells of InGaZnO₄, In₂O₃ and ZnO, three of them at a mean-value point, the higher cutoff and finer grids changed none by over 4%. In narrower gaps the spin reaches further, and the errors are larger: for Se⁺ in Si, in PBEsol, 512 sites on a mesh changed the nearest Si's coupling by about 20%, and a weaker one by over a factor of two. Each PAW file was tested on a few small radicals or free ions, against all-electron X2C in PySCF in the same functional, with the coupling's operator by our own code. Each isotope below has VASP's error in a for the worst test with s-like spin, and for the worst with pure p or d spin, whose a comes from polarisation alone, where there was such a test. Those errors are percentages of the all-electron HSE06 value, and a positive one lies on the side away from zero. With p or d spin, much of r²SCAN's and PBEsol's difference from HSE06 in a is this error in the core's treatment, so b and the atoms' spins compare the functionals more fairly. The field gradients weren't tested in that way. Quadrupole couplings of B, Zn, Ga, Ge and In may be somewhat off. Searching 61 defects again, with three times the random moves, found a lower state at 7 of their 183 stable charges (4%).", "definitions": "Couplings are for H = S·A·I, with the state's whole spin S, and include the sign of the isotope's magnetic moment. The isotropic part a is the contact term. The axial part b is half of the dipolar principal value of largest size, so an axial tensor has a + 2b along its axis and a − b across it. At g = 2, 28.0 MHz splits a line by 1 mT. Vzz is the electric field gradient's principal value of largest size, and η is |Vxx − Vyy|/|Vzz|. In the methods other than HSE06, b and Vzz are from the principal values whose axes lie nearest to HSE06's. An atom's spin is the net spin, in electrons, of all the space that is nearer to it than to any other atom, so a vacancy's is shared among its neighbours. The parts by angular momentum are those within its PAW sphere, which misses much of a diffuse orbital and can take in some of a neighbour's. Places are in Å from the defect's middle. They and the axes are in the Cartesian frame of the primitive cell below. A small v is a vacancy.", "notes": ["Spin lies in the d shell of Mn. Except in high-spin d⁵ and octahedral d³, the missing orbital term can change its couplings by up to a factor of three, or even their sign.", "The quadrupole coupling of Al may be somewhat too small, through its PAW file."], "structure_in_HSE06": {"in_words": "One Mn lies on a 4-fold site of Ga, with 4 N at 1.87 to 1.93 Å. One Al lies on a 4-fold site of Ga, with 4 N at 1.88 to 1.90 Å. Those two atoms are 3.21 Å apart.", "atoms_as_element_x_y_z_spin": ["Mn 0.79 -1.40 -0.02 3.12", "Al -0.79 1.40 0.02 0.01", "N 2.34 -0.53 -0.60 -0.11", "N 0.80 -1.41 1.86 -0.10", "N -2.34 2.27 -0.61 0.00", "N 0.77 2.27 -0.61 0.00", "N -0.76 -0.39 -0.58 0.03", "N -0.78 1.37 1.91 0.00", "N 0.86 -3.22 -0.59 -0.01"]}, "spin_on_all_atoms_by_element": {"HSE06": {"Al": 0.01, "Ga": 0.09, "Mn": 3.12, "N": -0.23}, "DD-PBE0": {"Al": 0.01, "Ga": 0.1, "Mn": 3.0, "N": -0.11}, "r²SCAN": {"Al": 0.01, "Ga": 0.11, "Mn": 2.9, "N": -0.03}, "PBEsol": {"Al": 0.02, "Ga": 0.13, "Mn": 2.71, "N": 0.15}, "PBEsol on the mesh": {"Al": 0.02, "Ga": 0.13, "Mn": 2.7, "N": 0.16}}, "isotopes": {"⁵⁵Mn": {"I": "5/2", "γ/2π_MHz/T": 10.529, "Q_barn": 0.33, "natural_abundance_percent": 100.0, "tests_on_radicals": {"with pure d spin": {"all_electron_a_in_HSE06_MHz": -291, "VASP's_error_percent": {"HSE06": -9, "r²SCAN": 13, "PBEsol": 0}}}}, "²⁷Al": {"I": "5/2", "γ/2π_MHz/T": 11.103, "Q_barn": 0.1466, "natural_abundance_percent": 100.0, "tests_on_radicals": {"with s-like spin": {"all_electron_a_in_HSE06_MHz": 640, "VASP's_error_percent": {"HSE06": -1, "r²SCAN": -5, "PBEsol": 0}}, "with pure p spin": {"all_electron_a_in_HSE06_MHz": -118, "VASP's_error_percent": {"HSE06": 4, "r²SCAN": 11, "PBEsol": -4}}, "VASP's_error_in_b_in_HSE06_percent": 0}}, "⁶⁹Ga": {"I": "3/2", "γ/2π_MHz/T": 10.248, "Q_barn": 0.171, "natural_abundance_percent": 60.108, "tests_on_radicals": {"with s-like spin": {"all_electron_a_in_HSE06_MHz": 1783, "VASP's_error_percent": {"HSE06": -1, "r²SCAN": -3, "PBEsol": 0}}, "with pure p spin": {"all_electron_a_in_HSE06_MHz": -310, "VASP's_error_percent": {"HSE06": 22, "r²SCAN": 31, "PBEsol": 5}}, "VASP's_error_in_b_in_HSE06_percent": -2}}, "¹⁴N": {"I": "1", "γ/2π_MHz/T": 3.078, "Q_barn": 0.02044, "natural_abundance_percent": 99.632, "tests_on_radicals": {"with s-like spin": {"all_electron_a_in_HSE06_MHz": 127, "VASP's_error_percent": {"HSE06": 2, "r²SCAN": 13, "PBEsol": 5}}, "with pure p spin": {"all_electron_a_in_HSE06_MHz": 26.2, "VASP's_error_percent": {"HSE06": 6, "r²SCAN": 67, "PBEsol": 22}}, "VASP's_error_in_b_in_HSE06_percent": 3}}}, "about_the_shells": "No symmetry was imposed on the runs. The approximate point group has those of the crystal's operations that keep the nearby atoms within 0.07 Å (0.2 Å in a flexible network, if its bonds match), and the main spins and their couplings within 15%, in HSE06 or on a mesh if one was run. Spins and tensors are averaged over it, since the supercell and its k-point often have less symmetry than the defect. Where they split like nuclei by more than that, the group found is too low. A shell is the nuclei of one element that lie about as far from the defect's middle and whose principal values match within about 5% of the largest, by symmetry or by chance. Its values are their mean, and its place, neighbours and axis are those of one of them. Only the defect's own atoms, those with the most spin and the most strongly coupled are given, and none that lies nearly as close to the defect's image in the next cell. The values are for one frozen structure, whose spin can be gathered on fewer atoms than ESR finds. A real centre that hops or tunnels between like distortions shows their average, and one on another of the host's sites may differ.", "approximate_point_group": "C1", "shells": [{"nucleus": "⁵⁵Mn", "count": 1, "role": "the defect's own and the one with the most spin in HSE06", "place_Å": "0.79 -1.40 -0.02", "neighbours": "4 N at 1.87 to 1.93 Å", "spin_on_each_atom": {"HSE06": 3.124, "DD-PBE0": 3.005, "r²SCAN": 2.905, "PBEsol": 2.708, "PBEsol on the mesh": 2.697}, "spin_in_its_sphere_in_HSE06": {"s": 0.022, "p": 0.024, "d": 3.026}, "isotropic_a_MHz": {"HSE06": -85.9, "DD-PBE0": -88.0, "r²SCAN": -67.5, "PBEsol": -85.4, "PBEsol on the mesh": -84.9}, "core's_part_of_a_in_HSE06_MHz": -257, "axial_b_MHz": {"HSE06": -27.2, "DD-PBE0": -27.5, "r²SCAN": -25.5, "PBEsol": -27.3, "PBEsol on the mesh": -27.5}, "principal_values_in_HSE06_MHz": [-140, -71.3, -46.2], "axis_of_b_in_HSE06": "-0.50 -0.28 0.82", "quadrupole_coupling_eQVzz/h_MHz": {"HSE06": 71.5, "DD-PBE0": 70.6, "r²SCAN": 65.7, "PBEsol": 66.8, "PBEsol on the mesh": 67.1}, "η_in_HSE06": 0.98}, {"nucleus": "²⁷Al", "count": 1, "role": "the defect's own", "place_Å": "-0.79 1.40 0.02", "from_the_nearest_atom_with_the_most_spin_Å": 3.21, "neighbours": "4 N at 1.88 to 1.90 Å", "spin_on_each_atom": {"HSE06": 0.013, "DD-PBE0": 0.013, "r²SCAN": 0.014, "PBEsol": 0.017, "PBEsol on the mesh": 0.017}, "spin_in_its_sphere_in_HSE06": {"s": 0.002, "p": 0.004, "d": 0.002}, "isotropic_a_MHz": {"HSE06": 6.25, "DD-PBE0": 6.5, "r²SCAN": 6.81, "PBEsol": 7.73, "PBEsol on the mesh": 8.22}, "axial_b_MHz": {"HSE06": 0.77, "DD-PBE0": 0.78, "r²SCAN": 0.77, "PBEsol": 0.81, "PBEsol on the mesh": 0.8}, "principal_values_in_HSE06_MHz": [7.78, 5.79, 5.18], "axis_of_b_in_HSE06": "-0.17 0.96 0.24", "quadrupole_coupling_eQVzz/h_MHz": {"HSE06": -1.63, "DD-PBE0": -1.63, "r²SCAN": -1.59, "PBEsol": -1.63, "PBEsol on the mesh": -1.62}, "η_in_HSE06": 0.98}, {"nucleus": "⁶⁹Ga", "count": 1, "place_Å": "4.01 -1.43 0.02", "from_the_nearest_atom_with_the_most_spin_Å": 3.22, "neighbours": "4 N at 1.93 to 2.00 Å", "spin_on_each_atom": {"HSE06": 0.011, "DD-PBE0": 0.011, "r²SCAN": 0.013, "PBEsol": 0.015, "PBEsol on the mesh": 0.015}, "spin_in_its_sphere_in_HSE06": {"s": 0.005, "p": 0.008}, "isotropic_a_MHz": {"HSE06": 27.7, "DD-PBE0": 27.9, "r²SCAN": 31.8, "PBEsol": 32.8, "PBEsol on the mesh": 33.3}, "axial_b_MHz": {"HSE06": 1.65, "DD-PBE0": 1.76, "r²SCAN": 1.89, "PBEsol": 2.09, "PBEsol on the mesh": 2.07}, "principal_values_in_HSE06_MHz": [31.0, 26.2, 25.8], "axis_of_b_in_HSE06": "0.87 -0.38 0.32", "quadrupole_coupling_eQVzz/h_MHz": {"HSE06": 15.4, "DD-PBE0": 15.1, "r²SCAN": 14.4, "PBEsol": 14.4, "PBEsol on the mesh": 14.5}, "η_in_HSE06": 0.25}, {"nucleus": "⁶⁹Ga", "count": 1, "place_Å": "2.37 1.38 0.02", "from_the_nearest_atom_with_the_most_spin_Å": 3.2, "neighbours": "4 N at 1.94 to 2.00 Å", "spin_on_each_atom": {"HSE06": 0.01, "DD-PBE0": 0.01, "r²SCAN": 0.011, "PBEsol": 0.013, "PBEsol on the mesh": 0.013}, "spin_in_its_sphere_in_HSE06": {"s": 0.004, "p": 0.007}, "isotropic_a_MHz": {"HSE06": 26.4, "DD-PBE0": 26.3, "r²SCAN": 29.5, "PBEsol": 29.7, "PBEsol on the mesh": 31.9}, "axial_b_MHz": {"HSE06": 1.37, "DD-PBE0": 1.48, "r²SCAN": 1.59, "PBEsol": 1.82, "PBEsol on the mesh": 1.83}, "principal_values_in_HSE06_MHz": [29.1, 25.2, 24.9], "axis_of_b_in_HSE06": "0.15 0.94 0.30", "quadrupole_coupling_eQVzz/h_MHz": {"HSE06": 16.7, "DD-PBE0": 16.5, "r²SCAN": 15.8, "PBEsol": 15.7, "PBEsol on the mesh": 15.7}, "η_in_HSE06": 0.27}, {"nucleus": "⁶⁹Ga", "count": 1, "place_Å": "-0.80 -0.45 2.57", "from_the_nearest_atom_with_the_most_spin_Å": 3.19, "neighbours": "4 N at 1.93 to 2.00 Å", "spin_on_each_atom": {"HSE06": 0.009, "DD-PBE0": 0.009, "r²SCAN": 0.011, "PBEsol": 0.013, "PBEsol on the mesh": 0.013}, "spin_in_its_sphere_in_HSE06": {"s": 0.004, "p": 0.007}, "isotropic_a_MHz": {"HSE06": 23.3, "DD-PBE0": 23.3, "r²SCAN": 26.7, "PBEsol": 27.2, "PBEsol on the mesh": 28.2}, "axial_b_MHz": {"HSE06": 1.44, "DD-PBE0": 1.58, "r²SCAN": 1.72, "PBEsol": 2.04, "PBEsol on the mesh": 2.0}, "principal_values_in_HSE06_MHz": [26.2, 22.0, 21.7], "axis_of_b_in_HSE06": "0.78 -0.41 -0.48", "quadrupole_coupling_eQVzz/h_MHz": {"HSE06": 16.7, "DD-PBE0": 16.5, "r²SCAN": 15.8, "PBEsol": 15.7, "PBEsol on the mesh": 15.9}, "η_in_HSE06": 0.37}, {"nucleus": "⁶⁹Ga", "count": 1, "place_Å": "2.44 -4.19 0.02", "from_the_nearest_atom_with_the_most_spin_Å": 3.24, "neighbours": "4 N at 1.93 to 1.95 Å", "spin_on_each_atom": {"HSE06": 0.013, "DD-PBE0": 0.014, "r²SCAN": 0.015, "PBEsol": 0.018, "PBEsol on the mesh": 0.018}, "spin_in_its_sphere_in_HSE06": {"s": 0.004, "p": 0.008, "d": 0.003}, "isotropic_a_MHz": {"HSE06": 22.1, "DD-PBE0": 23.1, "r²SCAN": 26.1, "PBEsol": 29.1, "PBEsol on the mesh": 30.8}, "axial_b_MHz": {"HSE06": 1.83, "DD-PBE0": 1.92, "r²SCAN": 2.01, "PBEsol": 2.17, "PBEsol on the mesh": 2.15}, "principal_values_in_HSE06_MHz": [25.8, 20.8, 19.9], "axis_of_b_in_HSE06": "0.83 -0.43 0.36", "quadrupole_coupling_eQVzz/h_MHz": {"HSE06": 7.84, "DD-PBE0": 7.88, "r²SCAN": 7.65, "PBEsol": 7.73, "PBEsol on the mesh": 7.74}, "η_in_HSE06": 0.54}, {"nucleus": "⁶⁹Ga", "count": 1, "place_Å": "0.82 -3.27 2.59", "from_the_nearest_atom_with_the_most_spin_Å": 3.21, "neighbours": "4 N at 1.93 to 2.00 Å", "spin_on_each_atom": {"HSE06": 0.009, "DD-PBE0": 0.01, "r²SCAN": 0.011, "PBEsol": 0.012, "PBEsol on the mesh": 0.012}, "spin_in_its_sphere_in_HSE06": {"s": 0.004, "p": 0.007}, "isotropic_a_MHz": {"HSE06": 22.4, "DD-PBE0": 22.1, "r²SCAN": 25.5, "PBEsol": 25.4, "PBEsol on the mesh": 25.3}, "axial_b_MHz": {"HSE06": 1.48, "DD-PBE0": 1.6, "r²SCAN": 1.75, "PBEsol": 2.0, "PBEsol on the mesh": 2.0}, "principal_values_in_HSE06_MHz": [25.3, 21.0, 20.8], "axis_of_b_in_HSE06": "0.03 0.89 -0.46", "quadrupole_coupling_eQVzz/h_MHz": {"HSE06": 16.6, "DD-PBE0": 16.4, "r²SCAN": 15.7, "PBEsol": 15.8, "PBEsol on the mesh": 15.8}, "η_in_HSE06": 0.42}, {"nucleus": "¹⁴N", "count": 1, "place_Å": "0.80 -1.41 1.86", "from_the_nearest_atom_with_the_most_spin_Å": 1.88, "neighbours": "1 Mn at 1.88 Å and 3 Ga at 2.00 to 2.01 Å", "spin_on_each_atom": {"HSE06": -0.105, "DD-PBE0": -0.073, "r²SCAN": -0.044, "PBEsol": -0.001, "PBEsol on the mesh": -0.002}, "spin_in_its_sphere_in_HSE06": {"s": -0.006, "p": -0.091}, "isotropic_a_MHz": {"HSE06": -3.96, "DD-PBE0": -3.2, "r²SCAN": -2.08, "PBEsol": -1.98, "PBEsol on the mesh": -2.01}, "core's_part_of_a_in_HSE06_MHz": 2.12, "axial_b_MHz": {"HSE06": -2.51, "DD-PBE0": -2.14, "r²SCAN": -1.79, "PBEsol": -1.37, "PBEsol on the mesh": -1.39}, "principal_values_in_HSE06_MHz": [-8.98, -2.2, -0.72], "axis_of_b_in_HSE06": "-0.09 -0.01 1.00", "quadrupole_coupling_eQVzz/h_MHz": {"HSE06": 1.47, "DD-PBE0": 1.33, "r²SCAN": 1.16, "PBEsol": 0.88, "PBEsol on the mesh": 0.9}, "η_in_HSE06": 0.33}], "agreement_between_methods": {"about": "Each is against HSE06. The overlap is 1 − Σ|s − s′|/Σ(|s| + |s′|) over all atoms, and is 1 where their spins are the same. The counts and the mean are over the shells above that have a principal value of 5 MHz or more in HSE06, and the mean is of the changes' sizes, in the principal value whose axis lies nearest to that of HSE06's largest.", "DD-PBE0": {"overlap_of_the_atoms'_spins": 0.97, "shells_with_the_same_sign_of_a": "8 of 8", "same_strongest_shell": true, "mean_change_in_the_largest_principal_value_percent": 4}, "r²SCAN": {"overlap_of_the_atoms'_spins": 0.93, "shells_with_the_same_sign_of_a": "8 of 8", "same_strongest_shell": true, "mean_change_in_the_largest_principal_value_percent": 17}, "PBEsol": {"overlap_of_the_atoms'_spins": 0.87, "shells_with_the_same_sign_of_a": "8 of 8", "same_strongest_shell": true, "mean_change_in_the_largest_principal_value_percent": 21}}, "host_crystal": {"space_group": "P6_3mc", "primitive_cell_Å": ["3.1839 0.0000 0.0000", "-1.5920 2.7574 0.0000", "0.0000 0.0000 5.1846"], "supercell_matrix": [[3, -1, 1], [-2, -3, 2], [1, -2, -2]], "nearest_image_Å": 12.6}, "run_times": ["a rough start in PBEsol or PBEsol+U, an HSE06 relaxation, and the couplings in HSE06 and then in the three other methods, and in PBEsol on a mesh, in VASP (156 atoms): 11,186 s on 32 vCPUs (Intel Xeon)."]}